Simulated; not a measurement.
{"formula": "TbBe13", "space_group": "Fm-3c", "property": "relaxed structure and formation energy", "method": {"name": "r²SCAN", "program": "our DFT code", "known_error": "On compounds of trivalent lanthanides with 4f in the core in our tests, it missed measured volumes by 1.5% and five formation enthalpies by 0.1 eV per atom on average. Its competing phases and elements may have used one too. Put on one zero, their energies agreed within 0.13 meV per atom in nine of ten, but about one magnetic run in fifty ended in another state."}, "notes": ["A learned potential took the relaxation's first steps, and DFT finished it. No distortion of lower symmetry was looked for, except any that an order of spins or orbitals brings, so the crystal may be unstable against one.", "The hull is built from a list of measured and predicted phases of these elements, in the same method. Most of those were relaxed by a learned potential and then loosely by DFT, which in a few left the potential's cell as it was.", "The states at the Fermi level are averaged over about 0.1 eV.", "A label such as Be1 counts that element's sites, in the structure's order.", "The formation energy is relative to hcp Tb (taken without spin, though weak 5d moments would lower it by about 20 meV per atom) and hcp Be.", "Our list of phases has no other structure of this formula, so none was compared.", "Tb is calculated as trivalent, with its 4f electrons held in the core, so their moment and levels are left out. Its PAW file is pslibrary's, regenerated with an added f projector that was set by agreement with VASP.", "Holding 4f in the core leaves false steps in formation energy from one lanthanide to the next. The energy above the hull mostly cancels these steps. A frozen 4f shell overstates the lanthanides' contraction. In our r²SCAN tests against measured cells, insulators' volumes were typically 2% too large with Pr or Nd and 1 to 2% too small with Dy to Tm, against 0.5% too large with Y, La or Lu."], "values": {"formation_energy_eV_per_atom": -0.2, "energy_above_hull_meV_per_atom": 0, "band_gap_eV": 0.0, "states_at_fermi_level_per_eV_per_atom": 0.18, "unenhanced_sommerfeld_coefficient_mJ_per_K2_per_mol_of_atoms": 0.41, "density_g_per_cm3": 3.46, "volume_Å3_per_atom": 9.46, "magnetic_order_without_4f_moments": "none", "dimensions_of_bonding": 3, "is_polar": false, "nearest_neighbours_Å": {"Be–Be": 2.14, "Tb–Be": 3.0}, "neighbours": {"Tb": "24 Be at 3.00 Å", "Be1": "12 Be at 2.14 Å [icosahedron]", "Be2": "10 Be at 2.14 to 2.32 Å and 2 Tb at 3.00 Å"}, "lowest_mixture_of_other_formulas": [{"formula": "Tb2Be17", "space_group": "R-3m", "share_of_atoms": 0.679, "formation_energy_eV_per_atom": -0.142, "structure_is_by_analogy": true}, {"formula": "Be", "share_of_atoms": 0.321}], "energy_above_that_mixture_meV_per_atom": -104}, "measured": ["The measured Néel temperature is 16.5 K, by neutron diffraction (quoted by Vigneron et al., Crystalline Electric Field and Structural Effects in f-Electron Systems, 1980). The calculation holds the 4f electrons of Tb in the core, and so leaves out their moments.", "Measured: density 3.404 g/cm³ (X-ray density)."], "structure": {"cell": {"a": 10.195}, "sites": [["Tb", "8a", 0.25, 0.25, 0.25], ["Be", "8b", 0, 0, 0], ["Be", "96i", 0, 0.1138, 0.1764]], "relaxed_in": "r²SCAN", "before_relaxation": {"source": "a calculated one from the Materials Project", "space_group": "Fm-3c", "cell": {"a": 10.214}, "sites": [["Tb", "8a", 0.25, 0.25, 0.25], ["Be", "8b", 0, 0, 0], ["Be", "96i", 0, 0.1136, 0.1761]]}}, "notes_on_the_results": {"notes": ["The relaxed crystal is itself among the listed phases, one from the Materials Project, and the Materials Project or the COD lists a sample in its space group.", "No moments survive from a start with parallel spins."]}, "run_times": {"relaxation_and_ground_state": ["The learned potential PET-OMat, first guess at the structure, which DFT may not use (28 atoms): 15 s on 4 vCPUs (AMD EPYC).", "Our DFT code, r²SCAN single point, 4 runs (28 atoms): from 7 s (5×5×5 k-mesh, light settings) to 18 s (4×4×4 k-mesh, spin-polarised) on 4 vCPUs (AMD EPYC), summing to 43 s.", "Our DFT code, r²SCAN relaxation (28 atoms, 6×6×6 k-mesh, 6 steps): 7 s on 16 vCPUs (AMD EPYC).", "Our DFT code, r²SCAN single point with band energies (28 atoms, 6×6×6 k-mesh, bands at 47 k-points): 7 s on 16 vCPUs (AMD EPYC).", "Together these used 7.6 vCPU-minutes."]}}